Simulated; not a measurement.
{"formula": "Mn2Pd8Al", "space_group": "C2/m", "property": "plasma frequency and Fermi velocity", "method": {"name": "r²SCAN", "program": "The DFT code and BoltzTraP2 26.3.1", "known_error": "In our tests on 28 metals, its plasma frequencies missed the measured ones by 13% in the median and were mostly too high, most of all in the magnets Fe and FeSn, at 1.7 and 2.6 times the measured."}, "notes": ["BoltzTraP2 interpolated the bands from 2799 irreducible k-points. The sums over the Fermi surface are at 300 K, without spin–orbit coupling. The plasma frequency is Drude's, unscreened. All electrons are taken to have one mean free path λ, which isn't calculated. Correlations that make electrons heavier are left out.", "These are the figures of the magnetic order that is given, and can change much with that order.", "The remaining notes are on the crystal's structure and ground state.", "r²SCAN can give a metal moments that are too large, or that the real one lacks, and can choose the wrong order."], "values": {"plasma_frequency_eV": 3.7, "rms_fermi_velocity_1e5_m_per_s": 5.12, "resistivity_times_mean_free_path_1e-16_ohm_m2": 20.2, "lowest_plasma_frequency_eV": 3.21, "highest_plasma_frequency_eV": 4.12, "resistivity_times_mean_free_path_along_best_axis_1e-16_ohm_m2": 16.7, "resistivity_times_mean_free_path_along_worst_axis_1e-16_ohm_m2": 25.0}, "structure": {"cell": {"a": 13.855, "b": 3.997, "c": 6.066, "beta": 105}, "sites": [["Mn", "4i", 0.2767, 0, 0.3537], ["Pd", "4i", 0.0948, 0, 0.4537], ["Pd", "4i", 0.1774, 0, 0.9161], ["Pd", "4i", 0.3571, 0, 0.8078], ["Pd", "4i", 0.4584, 0, 0.2656], ["Al", "2a", 0, 0, 0]], "relaxed_in": "r²SCAN", "starting_structure": "a calculated one from the Alexandria database"}, "ground_state": {"method": "r²SCAN", "program": "dft", "energy_above_hull_meV_per_atom": 27, "magnetic_order": "antiferromagnetic"}, "notes_on_the_results": {"notes": ["The plasma frequency is 4.12 eV at 9° from the normal to the bc plane, 3.70 at 9° from c and 3.21 along b, with a root mean square of 3.70. On their own k-mesh, these sums have 0.29 states per eV and atom at the Fermi level.", "The resistivity times λ is 16.7 × 10⁻¹⁶ Ω m² at 9° from the normal to the bc plane, 20.4 at 9° from c and 25.0 along b, with a harmonic mean of 20.2."]}, "run_times": {"this_property": ["r²SCAN single point with band energies, 15 runs (11 atoms, 600 k-points, spin-polarised): from 59 s (bands at 400 k-points) to 2.5 min (bands at 399 k-points) on 16 vCPUs, summing to 28 min.", "BoltzTraP2, band interpolation and Boltzmann transport, 4 runs (11 atoms, 14 bands): from 6 s (128 irreducible k-points) to 38 s (2,799 irreducible k-points) on 4 vCPUs (Intel Xeon), summing to 60 s.", "Together these used 7.4 vCPU-hours."]}}